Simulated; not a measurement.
{"formula": "C15H12F3N3", "space_group": "P-1", "property": "band gap", "method": {"name": "HSE06, without phonons or spin–orbit coupling, but for the values that name the coupling", "program": "dft", "known_error": ""}, "notes": ["Coordinates of k are in the reciprocal axes of the conventional cell."], "structure": {"cell": {"a": 4.668, "b": 10.914, "c": 13.532, "alpha": 111.98, "beta": 95.39, "gamma": 101.11}, "sites": [["C", "2i", 0.02, 0.0544, 0.3722], ["C", "2i", 0.0312, 0.0931, 0.7018], ["C", "2i", 0.0546, 0.6823, 0.2455], ["C", "2i", 0.1165, 0.8214, 0.3199], ["C", "2i", 0.2167, 0.8732, 0.0156], ["C", "2i", 0.2234, 0.4664, 0.186], ["C", "2i", 0.2219, 0.5914, 0.2674], ["C", "2i", 0.2652, 0.6686, 0.6676], ["C", "2i", 0.2939, 0.2818, 0.8644], ["C", "2i", 0.3857, 0.3827, 0.2077], ["C", "2i", 0.389, 0.6289, 0.3703], ["C", "2i", 0.4303, 0.8307, 0.077], ["C", "2i", 0.4453, 0.4542, 0.6092], ["C", "2i", 0.4446, 0.5795, 0.6901], ["C", "2i", 0.4851, 0.7014, 0.052], ["H", "2i", -0.0102, 0.8153, 1.0058], ["H", "2i", 0.0308, 0.6305, 0.6676], ["H", "2i", 0.1002, 0.4371, 0.1053], ["H", "2i", 0.2283, 0.9813, 0.0589], ["H", "2i", 0.2821, 0.862, 0.3926], ["H", "2i", 0.2623, 0.8561, 0.9343], ["H", "2i", 0.337, 0.7734, 0.7278], ["H", "2i", 0.3165, 0.4223, 0.5288], ["H", "2i", 0.2795, 0.6694, 0.5877], ["H", "2i", 0.3837, 0.2858, 0.1438], ["H", "2i", 0.3806, 0.6071, 0.9833], ["H", "2i", 0.3872, 0.7228, 0.4362], ["N", "2i", 0.1474, 0.3663, 0.8443], ["N", "2i", 0.2349, 0.1431, 0.7941], ["N", "2i", 0.3996, 0.0744, 0.8294], ["F", "2i", 0.1312, 0.138, 0.3264], ["F", "2i", 0.2127, 0.0843, 0.4632], ["F", "2i", 0.2326, 0.9156, 0.5969]], "relaxed_in": "r²SCAN+rVV10", "starting_structure": "a measured one from the Crystallography Open Database"}, "values": {"band_gap_eV": 3.16, "gap_type": "indirect, but nearly direct", "valence_top_at": "zone-boundary point k = (0.5, 0, 0)", "conduction_bottom_at": "zone-boundary point k = (0.5, 0, −0.5)", "least_direct_gap_eV": 3.17, "least_direct_gap_at": "zone-boundary point k = (0.5, 0, 0)", "band_gap_with_spin_orbit_eV": 3.16}, "ground_state": {"method": "r²SCAN+rVV10", "program": "dft", "energy_above_hull_meV_per_atom": 312, "band_gap_eV": 2.49, "magnetic_order": "none"}, "notes_on_the_results": {"notes": ["At their nearest, the two edges' k-points lie 0.25 Å⁻¹ apart.", "Spin–orbit coupling doesn't change the gap in r²SCAN on this structure, and so is taken not to change HSE06's.", "The remaining notes are on the crystal's structure and ground state.", "Its volume ends 9% smaller than in the measured structure from which it began. The calculation leaves out thermal and zero-point expansion."]}, "run_times": {"this_property": ["HSE06 single point with band energies (66 atoms, 20 k-points, bands at 9 k-points): 1.9 min on 32 vCPUs (Intel Xeon).", "r²SCAN single point, 2 runs (66 atoms): 6 s (16 k-points) and 21 s (90 k-points) on 16 vCPUs (AMD EPYC).", "r²SCAN single point with band energies, 3 runs (66 atoms, 16 k-points): from 22 s (bands at 15 k-points) to 63 s (bands at 75 k-points) on 16 vCPUs (Intel Xeon), summing to 2.1 min.", "r²SCAN+SOC single point with band energies (66 atoms, 16 k-points, with a search for the band edges over many further k-points): 24 s on 16 vCPUs (AMD EPYC).", "Together these used 1.8 vCPU-hours.", "Of these, the runs added for a study of the band edges with spin–orbit coupling (methods run: r²SCAN, r²SCAN+SOC) used 48 vCPU-minutes.", "A calculation may also rest on runs that weren't added for it."]}}